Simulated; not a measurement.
{"formula": "MgPa4O10", "space_group": "I4/m", "property": "relaxed structure and formation energy", "method": {"name": "r²SCAN", "program": "dft", "known_error": "On compounds of Pa to Cm in our tests, with or without rVV10, it missed over 50 measured formation enthalpies by 0.07 to 0.08 eV per atom and 147 volumes by 2.2% on average. Its competing phases and elements may have used any of our builds. Put on one zero, their energies agreed within 0.13 meV per atom in nine of ten, but about one magnetic run in fifty ended in another state."}, "notes": ["A learned potential took the relaxation's first steps, and DFT finished it. No distortion of lower symmetry was looked for, except any that an order of spins or orbitals brings, so the crystal may be unstable against one.", "The values with spin–orbit coupling rest on a further run, with no atom moved and the spins started along c. All the others leave it out. With Pa to Cm we haven't tested the coupling's effect on the formation energy against measurement, and it can differ much between functionals and between programs.", "The hull is built from a list of measured and predicted phases of these elements, in the same method. Most of those were relaxed by a learned potential and then loosely by DFT, which in a few left the potential's cell as it was.", "In our tests the cohesive energies of Th to Cm missed by up to 1 eV per atom.", "The states at the Fermi level are averaged over about 0.1 eV.", "A label such as O1 counts that element's sites, in the structure's order.", "The formation energy is relative to hcp Mg, tetragonal Pa and O₂ molecules.", "Our list of phases has no other structure of this formula, so none was compared.", "Few compounds of Pa have been made, so a missing competing phase is likelier than usual.", "A partly filled 5f shell has several states in r²SCAN, and a calculation can end in one that is up to 0.1 eV per atom above the lowest, with another gap and another ranking of the magnetic orders.", "The moments on protactinium are the spins alone, without the orbital moment, which opposes the spin and is usually as large or larger. The real moments on protactinium, and their order, may be quite different, or they may vanish.", "Protactinium has no stable isotope, so this crystal is radioactive.", "r²SCAN can give a metal moments that are too large, or that the real one lacks, and can choose the wrong order."], "caution": "Some of these results are doubtful; see the notes after them.", "structure": {"cell": {"a": 8.488, "c": 5.362}, "sites": [["Mg", "2a", 0, 0, 0], ["Pa", "8h", 0.2046, 0.3982, 0], ["O", "4d", 0, 0.5, 0.25], ["O", "16i", 0.1002, 0.2019, 0.2517]], "relaxed_in": "r²SCAN", "before_relaxation": {"source": "a calculated one from the Alexandria database", "space_group": "I4/m", "cell": {"a": 8.523, "c": 5.383}, "sites": [["Mg", "2a", 0, 0, 0], ["Pa", "8h", 0.2042, 0.3979, 0], ["O", "4d", 0, 0.5, 0.25], ["O", "16i", 0.1003, 0.2019, 0.2521]]}}, "values": {"formation_energy_eV_per_atom": -3.748, "energy_above_hull_meV_per_atom": 0, "cohesive_energy_eV_per_atom": 7.46, "band_gap_eV": 0.0, "states_at_fermi_level_per_eV_per_atom": 0.4, "unenhanced_sommerfeld_coefficient_mJ_per_K2_per_mol_of_atoms": 0.95, "density_g_per_cm3": 9.53, "volume_Å3_per_atom": 12.88, "magnetic_order": "ferromagnetic", "kind_of_order_is_decided_in_this_method": true, "net_moment_μB_per_formula_unit": 2.0, "formation_energy_with_spin_orbit_eV_per_atom": -3.772, "band_gap_with_spin_orbit_eV": 0.0, "states_at_fermi_level_with_spin_orbit_per_eV_per_atom": 0.61, "dimensions_of_bonding": 3, "is_polar": false, "nearest_neighbours_Å": {"Pa–O": 2.29, "Mg–O": 2.34}, "neighbours": {"Mg": "8 O at 2.34 Å [MgO₈ cube]", "Pa": "8 O at 2.29 to 2.36 Å [PaO₈ cube]", "O1": "4 Pa at 2.36 Å", "O2": "3 Pa (1 at 2.29, 1 at 2.31 and 1 at 2.32 Å) and 1 Mg at 2.34 Å"}, "shortest_distances_of_other_pairs_Å": {"Pa–Pa": 3.75, "Mg–Pa": 3.77}, "lowest_mixture_of_other_formulas": [{"formula": "MgPa3O8", "space_group": "Pm-3m", "share_of_atoms": 0.8, "formation_energy_eV_per_atom": -3.725, "structure_is_from": "Alexandria"}, {"formula": "PaO2", "space_group": "Fm-3m", "share_of_atoms": 0.2, "formation_energy_eV_per_atom": -3.833, "structure_is_from": "the Materials Project"}], "energy_above_that_mixture_meV_per_atom": -2}, "notes_on_the_results": {"notes": ["Through its 8 O, Mg shares edges with 12 Pa. Through its 8 O, Pa shares edges with 3 Mg and 9 Pa.", "The relaxed crystal is itself among the listed phases, one from Alexandria.", "Its Fermi level lies about 0.4 eV above a gap of about 3.4 eV, with 2 electrons between them for every 15 atoms. r²SCAN puts the filled 5f levels of protactinium too high and the empty ones too low, which can close a gap, and then makes its magnetic order unreliable. Such salts are usually insulators, so the real crystal may well have a gap.", "Spin–orbit coupling's change in the states at the Fermi level is so large that it may come from a sharp peak in the density of states, and is then unreliable.", "Spin–orbit coupling takes its largest spin moment from 0.38 to 0.24 μB."]}, "run_times": {"relaxation_and_ground_state": ["The learned potential PET-MAD, first guess at the structure, which DFT may not use (15 atoms): 12 s on 4 vCPUs (AMD EPYC).", "r²SCAN single point, 3 runs (15 atoms): from 9 s (96 k-points, light settings) to 16 s (96 k-points, spin-polarised, light settings) on 4 vCPUs (Intel Xeon), summing to 40 s.", "r²SCAN single point, 9 runs (spin-polarised): from 5 s (15 atoms, 192 k-points, light settings) to 55 s (60 atoms, 160 k-points) on 16 vCPUs (AMD EPYC), summing to 2.9 min.", "r²SCAN relaxation, 6 runs (spin-polarised): from 19 s (15 atoms, 256 k-points, 6 steps) to 2.5 min (30 atoms, 320 k-points, 5 steps) on 16 vCPUs, summing to 7.0 min.", "r²SCAN single point, 2 runs (15 atoms, 96 k-points, spin-polarised, light settings): 3.1 to 5.2 min each on 4 vCPUs (Intel Xeon).", "r²SCAN single point with band energies, 3 runs (15 atoms, 640 k-points, spin-polarised): from 18 s (bands at 58 k-points) to 19 s (bands at 15 k-points) on 16 vCPUs (AMD EPYC), summing to 56 s.", "r²SCAN single point with density of states (15 atoms, 6×6×6 k-mesh, 12×12×12 k-mesh for the density of states, spin-polarised): 24 s on 16 vCPUs (AMD EPYC).", "r²SCAN+SOC single point with density of states (15 atoms, 6×6×6 k-mesh, 12×12×12 k-mesh for the density of states): 57 s on 16 vCPUs (AMD EPYC).", "Together these used 3.9 vCPU-hours."]}}